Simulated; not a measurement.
{"formula": "InAlSeS2", "space_group": "Cmc2_1", "property": "Seebeck coefficient against doping and temperature", "of": {"carriers": "electrons"}, "method": {"name": "Boltzmann equation at a constant relaxation time, on r²SCAN's bands with spin–orbit coupling and without rVV10", "program": "The DFT code and BoltzTraP2 26.3.1", "known_error": "In our only tests with gaps over 1 eV in r²SCAN, on three oxides and TiCoSb, whose gaps reach 2.2 eV, it fell short of all 14 measured coefficients, typically by a third. Our checks add no k-points between the lines that a note describes, so a value can occasionally be off by several times what they show, above all where many bands cross near an edge, as in a supercell."}, "notes": ["Each mass is that of one parabolic band with as many electrons and the same conductivity or Seebeck coefficient.", "The values without an axis are for grains of all orientations side by side.", "While one sign of carrier conducts, the coefficient depends on how the relaxation time changes with energy, and not on its length. The second set of values has scattering in proportion to the density of states, which in doped crystals missed measurements by more, nearly always falling short, and sometimes had the wrong sign.", "Doping only moves the Fermi level in the static crystal's bands, which is crude at 10²¹ per cm³. Phonon drag and polarons are left out, and whether the crystal can be so doped or so heated isn't calculated.", "The remaining notes are on the crystal's structure and ground state.", "The gap in r²SCAN+rVV10 is typically 20 to 30% too narrow, by our tests."], "values": {"net_doping_per_cm3": [1e+18, 1e+19, 1e+20, 1e+21], "seebeck_coefficient_microvolt_per_K": {"300 K": [-342, -160, -67, -43], "600 K": [-463, -274, -144, -81], "900 K": [-572, -378, -216, -112]}, "seebeck_coefficient_with_scattering_by_density_of_states_microvolt_per_K": {"300 K": [-288, -110, 17, 16], "600 K": [-377, -185, -23, 24], "900 K": [-451, -255, -77, 19]}, "seebeck_coefficient_by_axis_microvolt_per_K": {"a": {"300 K": [-344, -162, -66, -43], "600 K": [-464, -275, -142, -81], "900 K": [-572, -378, -216, -118]}, "b": {"300 K": [-342, -160, -67, -26], "600 K": [-460, -271, -137, -54], "900 K": [-557, -363, -197, -77]}, "c": {"300 K": [-340, -158, -69, -57], "600 K": [-465, -277, -154, -100], "900 K": [-585, -392, -234, -131]}}, "conductivity_over_relaxation_time_1e18_per_ohm_m_s": {"300 K": [0.083, 0.79, 5.5, 26], "600 K": [0.065, 0.63, 4.7, 24], "900 K": [0.045, 0.44, 3.7, 21]}, "conductivity_over_relaxation_time_by_axis_1e18_per_ohm_m_s": {"a": {"300 K": [0.09, 0.86, 6.1, 28], "600 K": [0.071, 0.68, 5.1, 25], "900 K": [0.049, 0.48, 4.0, 23]}, "b": {"300 K": [0.082, 0.78, 5.4, 22], "600 K": [0.064, 0.61, 4.5, 19], "900 K": [0.042, 0.41, 3.4, 16]}, "c": {"300 K": [0.079, 0.74, 5.0, 28], "600 K": [0.061, 0.58, 4.4, 26], "900 K": [0.043, 0.42, 3.6, 25]}}, "fermi_level_above_the_conduction_band_bottom_eV": {"300 K": [-0.04, 0.04, 0.19, 0.38], "600 K": [-0.14, -0.01, 0.15, 0.36], "900 K": [-0.3, -0.11, 0.08, 0.33]}, "conductivity_mass_in_electron_masses": {"300 K": [0.34, 0.36, 0.51, 1.1], "600 K": [0.43, 0.45, 0.6, 1.2], "900 K": [0.63, 0.64, 0.77, 1.3]}, "seebeck_mass_in_electron_masses": {"300 K": [0.31, 0.31, 0.5, 1.4], "600 K": [0.39, 0.41, 0.62, 1.4], "900 K": [0.61, 0.63, 0.79, 1.4]}, "highest_power_factor_over_relaxation_time_1e10_W_per_m_K2_s": {"300 K": 5.1, "600 K": 16, "900 K": 27}, "doping_at_that_power_factor_per_cm3": {"300 K": 7e+20, "600 K": 7e+20, "900 K": 8e+20}, "seebeck_coefficient_at_that_power_factor_microvolt_per_K": {"300 K": -50, "600 K": -91, "900 K": -122}, "with_a_coefficient_of_at_least_100_microvolt_per_K": {"highest_power_factor_over_relaxation_time_1e10_W_per_m_K2_s": {"300 K": 2.1, "600 K": 15}, "doping_at_that_power_factor_per_cm3": {"300 K": 1e+19, "600 K": 5e+20}, "seebeck_coefficient_at_that_power_factor_microvolt_per_K": {"300 K": -135, "600 K": -100}}, "gap_of_these_bands_eV": 2.11}, "structure": {"cell": {"a": 3.845, "b": 19.583, "c": 6.201}, "sites": [["In", "4a", 0, 0.1683, 0], ["Al", "4a", 0, 0.3818, 0.0573], ["Se", "4a", 0, 0.0615, 0.7065], ["S", "4a", 0, 0.2799, 0.2392], ["S", "4a", 0, 0.3895, 0.7003]], "relaxed_in": "r²SCAN+rVV10", "starting_structure": "a calculated one, made by putting other elements into a structure from the Materials Project or the Crystallography Open Database and relaxing it with the learned potential PET-OMat"}, "ground_state": {"method": "r²SCAN+rVV10", "program": "dft", "energy_above_hull_meV_per_atom": 29, "magnetic_order": "none"}, "notes_on_the_results": {"notes": ["The bands have a gap of 2.11 eV, against a gap of 2.11 eV without spin–orbit coupling.", "Within 0.3 eV of their bottom, the conduction bands have minima at Γ (one valley), at a point near k = (0.3, 0.99, 0) (2 valleys, in one spin–orbit branch, 0.21 eV higher) and at a point near k = (0.31, 1, 0) (2 valleys, in one spin–orbit branch, 0.23 eV higher). Here k is in the reciprocal axes of the conventional cell. Valleys with a barrier of under 15 meV between them count as one. Where the coupling parts the spins, a valley that is named for a point may lie beside it. Where two bands cross, the interpolation can make the crossing look like a valley.", "The sums count the calculated bands' states within 1.2 eV of the band edges, with BoltzTraP2's limit on the Fermi function's argument (fd._FD_XMAX) set to 60. For the second set, our script finds the mean squared velocity at each energy in bins of 0.005 meV, on up to eight randomly shifted k-meshes.", "BoltzTraP2 interpolated the bands from 668 k-points that symmetry leaves distinct, and misses further points near the edges by about 1 meV. The crystal's lattice planes lie up to 9.8 Å apart, so each k-point near a band edge was put on a line of 16 across the zone, at right angles to those planes. As a check, the sums were repeated with lines of half as many, and with a Fourier series that is smoother from one line to the next, each time with other random shifts. That changes the given tables of Seebeck coefficients and conductivities by 1% or less, with a coefficient's size taken as at least 86 μV/K and at most 500.", "The highest power factor is sought among the dopings of 10¹⁷ to 10²¹ per cm³ that give the coefficient the carriers' own sign, and leave the Fermi level within 0.5 eV of the gap. At 300 and 600 K its coefficient is under 100 μV/K in size, so the carriers' own conduction of heat would leave a poor thermoelectric."]}, "run_times": {"this_property": ["r²SCAN single point, 2 runs (10 atoms): 10 s (40 k-points) and 18 s (200 k-points) on 4 vCPUs (AMD EPYC).", "r²SCAN single point with band energies, 2 runs (10 atoms, 40 k-points): 12 s (bands at 10 k-points) and 26 s (bands at 63 k-points) on 4 vCPUs (AMD EPYC).", "r²SCAN+SOC single point with band energies, 3 runs (10 atoms, 40 k-points): from 16 s (bands at 42 k-points) to 35 s (bands at 119 k-points) on 16 vCPUs, summing to 69 s.", "r²SCAN+SOC single point with band energies, 2 runs (10 atoms, 40 k-points): 94 s (bands at 244 k-points) and 2.2 min (bands at 243 k-points) on 16 vCPUs (Intel Xeon).", "BoltzTraP2, band interpolation and Boltzmann transport, 3 runs (10 atoms, 20 bands): from 18 s to 24 s (both of those: 668 irreducible k-points) on 4 vCPUs (AMD EPYC), summing to 64 s.", "BoltzTraP2, band interpolation and search for valleys (10 atoms, 20 bands, 187 irreducible k-points): 4 s on 4 vCPUs (Intel Xeon).", "Together these used 88 vCPU-minutes."]}}